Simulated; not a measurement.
{"formula": "Sc2SiO5", "space_group": "C2/c", "property": "Seebeck coefficient against doping and temperature", "of": {"carriers": "holes"}, "method": {"name": "Boltzmann equation at a constant relaxation time, on HSE06's bands with spin–orbit coupling, as our own script fitted them to its levels and r²SCAN's", "program": "The DFT code and BoltzTraP2 26.3.1", "known_error": "In our only tests with gaps over 1 eV in r²SCAN, on three oxides and TiCoSb, whose gaps reach 2.2 eV, it fell short of all 14 measured coefficients, typically by a third. Our checks add no k-points between the lines that a note describes, so a value can occasionally be off by several times what they show, above all where many bands cross near an edge, as in a supercell."}, "notes": ["Each mass is that of one parabolic band with as many holes and the same conductivity or Seebeck coefficient.", "While one sign of carrier conducts, the coefficient depends on how the relaxation time changes with energy, and not on its length. The second set of values has scattering in proportion to the density of states, which in doped crystals missed measurements by more, nearly always falling short, and sometimes had the wrong sign.", "Doping only moves the Fermi level in the static crystal's bands, which is crude at 10²¹ per cm³. Phonon drag and polarons are left out, and whether the crystal can be so doped or so heated isn't calculated.", "The remaining notes are on the crystal's structure and ground state.", "The gap in r²SCAN is typically 20 to 30% too narrow, by our tests."], "caution": "Some of these results are doubtful; see the notes after them.", "values": {"net_doping_per_cm3": [1e+18, 1e+19, 1e+20, 1e+21], "seebeck_coefficient_microvolt_per_K": {"300 K": [738, 540, 341, 140], "600 K": [772, 574, 374, 170], "900 K": [799, 600, 402, 201]}, "seebeck_coefficient_with_scattering_by_density_of_states_microvolt_per_K": {"300 K": [754, 556, 359, 165], "600 K": [784, 585, 386, 179], "900 K": [794, 596, 397, 192]}, "seebeck_coefficient_by_axis_microvolt_per_K": {"best conducting": {"300 K": [744, 546, 347, 144], "600 K": [770, 571, 372, 165], "900 K": [788, 589, 390, 187]}, "second": {"300 K": [691, 493, 294, 98], "600 K": [788, 590, 392, 212], "900 K": [872, 673, 476, 289]}, "third": {"300 K": [692, 494, 295, 101], "600 K": [814, 616, 420, 245], "900 K": [905, 707, 509, 320]}}, "conductivity_over_relaxation_time_1e18_per_ohm_m_s": {"300 K": [0.0066, 0.066, 0.66, 6.3], "600 K": [0.0055, 0.055, 0.55, 5.2], "900 K": [0.0043, 0.043, 0.43, 4.0]}, "conductivity_over_relaxation_time_by_axis_1e18_per_ohm_m_s": {"best conducting": {"300 K": [0.018, 0.18, 1.8, 17], "600 K": [0.015, 0.15, 1.5, 14], "900 K": [0.011, 0.11, 1.1, 10]}, "second": {"300 K": [0.0016, 0.016, 0.16, 1.1], "600 K": [0.0011, 0.011, 0.11, 1.0], "900 K": [0.0011, 0.011, 0.11, 1.1]}, "third": {"300 K": [0.00056, 0.0056, 0.054, 0.39], "600 K": [0.00042, 0.0042, 0.042, 0.39], "900 K": [0.00048, 0.0048, 0.048, 0.49]}}, "fermi_level_below_the_valence_band_top_eV": {"300 K": [-0.17, -0.11, -0.05, 0.02], "600 K": [-0.38, -0.26, -0.14, -0.01], "900 K": [-0.61, -0.43, -0.25, -0.05]}, "conductivity_mass_in_electron_masses": {"300 K": [4.3, 4.3, 4.3, 4.5], "600 K": [5.1, 5.1, 5.1, 5.4], "900 K": [6.5, 6.5, 6.5, 7.1]}, "seebeck_mass_in_electron_masses": {"300 K": [6.7, 6.7, 6.6, 5.5], "600 K": [4.3, 4.3, 4.3, 3.7], "900 K": [3.5, 3.5, 3.5, 3.2]}, "highest_power_factor_over_relaxation_time_1e10_W_per_m_K2_s": {"300 K": 13, "600 K": 15, "900 K": 16}, "doping_at_that_power_factor_per_cm3": {"300 K": 6e+20, "600 K": 8e+20, "900 K": 1e+21}, "seebeck_coefficient_at_that_power_factor_microvolt_per_K": {"300 K": 184, "600 K": 192, "900 K": 201}, "gap_of_these_bands_eV": 6.42}, "structure": {"cell": {"a": 13.664, "b": 6.426, "c": 9.966, "beta": 121.01}, "sites": [["Sc", "8f", 0.0452, 0.2455, 0.4872], ["Sc", "8f", 0.1409, 0.1172, 0.8445], ["Si", "8f", 0.1812, 0.4024, 0.309], ["O", "8f", 0.0137, 0.0956, 0.8927], ["O", "8f", 0.0814, 0.4718, 0.1346], ["O", "8f", 0.1294, 0.2046, 0.3549], ["O", "8f", 0.2021, 0.156, 0.6878], ["O", "8f", 0.2025, 0.4164, 0.934]], "relaxed_in": "r²SCAN", "starting_structure": "a calculated one from the Materials Project"}, "ground_state": {"method": "r²SCAN", "program": "dft", "energy_above_hull_meV_per_atom": 15, "magnetic_order": "none"}, "notes_on_the_results": {"notes": ["The bands are r²SCAN's, corrected by a fit to HSE06's own levels at 36 k-points. Near the edges the fit misses a point that is left out of it by about 5 meV, on average.", "The bands have a gap of 6.42 eV, against a gap of 5.08 eV in r²SCAN with spin–orbit coupling.", "Within 0.3 eV of their top, the valence bands have maxima at the zone-boundary point k = (0.5, 0.5, 0) (one valley), at a point near k = (0.79, 0.24, −0.38) (2 valleys, 0.21 eV lower), at Γ (one valley, 0.21 eV lower), at a point near k = (0.01, 0.32, −0.5) (2 valleys, 0.26 eV lower) and further off at other points. Here k is in the reciprocal axes of the conventional cell. Valleys with a barrier of under 15 meV between them count as one. Where two bands cross, the interpolation can make the crossing look like a valley.", "The sums count the calculated bands' states within 1.2 eV of the band edges, with BoltzTraP2's limit on the Fermi function's argument (fd._FD_XMAX) set to 60. For the second set, our script finds the mean squared velocity at each energy in bins of 0.005 meV, on up to eight randomly shifted k-meshes.", "BoltzTraP2 interpolated the bands from 516 k-points that symmetry leaves distinct, and misses further points near the edges by about 1 meV. The crystal's lattice planes lie up to 8.5 Å apart, so each k-point near a band edge was put on a line of 12 across the zone, at right angles to those planes. As a check, the sums were repeated with lines of half as many, and with a Fourier series that is smoother from one line to the next, each time with other random shifts. That changes the given tables of Seebeck coefficients and conductivities by 5% or less, with a coefficient's size taken as at least 86 μV/K and at most 500.", "The values without an axis are for grains of all orientations side by side. In so low a symmetry the axes are the conductivity's principal ones, which are found anew at each doping and temperature. It can conduct under 5% as well along the third as it does at best, so the coefficient there is of little use.", "The highest power factor is sought among the dopings of 10¹⁷ to 10²¹ per cm³ that give the coefficient the carriers' own sign, and leave the Fermi level within 0.5 eV of the gap. At 900 K it is still rising at one of those limits."]}, "run_times": {"this_property": ["r²SCAN+SOC single point with band energies, 7 runs (32 atoms, 30 k-points): from 22 s (bands at 6 k-points) to 81 s (bands at 50 k-points) on 16 vCPUs (AMD EPYC), summing to 5.4 min.", "Gaussian-process model of a hybrid's correction to the bands, 3 runs: 1 to 2 s each on 4 vCPUs (AMD EPYC), summing to 5 s.", "HSE06+SOC single point with band energies, 5 runs (32 atoms, 12 k-points, bands at 6 k-points, light settings): 76 to 90 s each on 32 vCPUs (AMD EPYC), summing to 6.7 min.", "r²SCAN+SOC single point with band energies, 5 runs (32 atoms, 30 k-points): from 76 s (bands at 61 k-points) to 4.0 min (bands at 60 k-points) on 16 vCPUs (Intel Xeon), summing to 11 min.", "BoltzTraP2, band interpolation and Boltzmann transport, 3 runs (32 atoms, 35 bands): from 49 s (264 irreducible k-points) to 1.9 min (516 irreducible k-points) on 4 vCPUs (AMD EPYC), summing to 3.5 min.", "BoltzTraP2, band interpolation and search for valleys (32 atoms, 35 bands, 219 irreducible k-points): 4 s on 4 vCPUs (AMD EPYC).", "Together these used 8.1 vCPU-hours."]}}